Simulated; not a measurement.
{"property": "capture of carriers at a defect's level", "host": "bixbyite Sc₂O₃", "formula": "Sc2O3", "space_group": "Ia-3", "defect": "Mg on a site of Sc", "symbol": "Mg_Sc", "level": "(0/-1)", "lies_on": "site 2 of Sc's 2 kinds (6 O at a mean 2.12 Å in the crystal)", "method": "Every value is calculated by DFT, and not measured, in our plane-wave PAW DFT code. Each is under its method's name: the screened hybrid HSE06; DD-r²SCAN, which is r²SCAN with a share of 1/ε∞ = 0.235 of unscreened exact exchange; the middle-range hybrid HISS; or plain r²SCAN, whose gap is too narrow. The cell has 160 sites, on r²SCAN's lattice, with one mean-value k-point and smooth cutoffs centred on 510 eV (HSE06 and HISS) and 540 eV (DD-r²SCAN and r²SCAN). Each charge's start came from a search of many sites, shapes and spins in r²SCAN and HSE06, on an earlier build. HSE06 relaxed those starts. To find two states that a downhill path joins, one charge's structure is then given the other charge and relaxed. Each method relaxed both states at those spins, and followed each along the line through the minima, with closed shells kept unpolarised. Lower electronic states were searched for at both minima's structures, and not at the other points. The points take a looser SCF tolerance than the default, which moved a test's energy by under 0.2 meV. Where the carrier leaves its orbital on the defect, the difference of the two curves is extended as a straight line. Levels have Kumagai and Oba's correction (Phys. Rev. B 89, 195205), and count from that method's own band edges. The ions beyond the cell are added, as a second vibration that a point charge displaces, to the relaxation energies, Huang–Rhys factors, light, barriers and cross-sections. Cross-sections follow Alkauskas, Yan and Van de Walle (Phys. Rev. B 90, 075202), on each method's anharmonic curves. All take HSE06's electron–phonon coupling with the bands within 26 meV of the edge, uncorrected for the cell's charge, and a point charge's Sommerfeld factor at HSE06's harmonic mean mass. That analysis is by our own code. There is no spin–orbit coupling, dispersion term, vibrational entropy or narrowing of the gap by vibrations.", "lab_check": {"result": "This kind missed most of the marks that were set before it was compared with measurements. Only its levels passed. The figures are HSE06's, mostly for Si, Ge and GaN, and no gate oxide or silicon nitride was checked.", "levels": "Passed in HSE06 and DD-r²SCAN, and missed in the other two. 55 of 57 were found, and missed by 0.13 eV on average (10% of the gap), and by up to 0.67. DD-r²SCAN's missed by 0.13, HISS's by 0.18 and r²SCAN's by 0.28. Differences within a host missed by 0.14 eV, which is 90% of their mean size, though those over 0.2 eV had the right sign in 93% of pairs. The only three in oxides (Ga₂O₃ and ZnO) were all about 0.4 eV too shallow (34 to 71% of their depth). HSE06's gaps of GaN and AlN are 8% too narrow, and the other hybrids' 5 to 16% too wide. Oxides' gaps may be further off.", "relaxation_energies": "Missed. 20 were too large by 0.17 eV on average (53% of the measured mean), as an offset and not a factor, and the other hybrids' were larger still. In GaN about 0.07 eV of that comes from how the measured ones are defined. Changes within a host were good to 28%, and those over 0.1 eV had the right sign in 96% of pairs. Ten phonon energies were 37% too low, largely as they leave out the ions beyond the cell.", "light": "Missed. All 16 energies were too low, by 0.45 eV on average (17%; DD-r²SCAN's missed by 12% and HISS's by 11%) and by up to 1.3 in ZnO, though changes over 0.2 eV within a host all had the right sign. Ten widths in GaN were within 11% on average, but their order was unreliable.", "cross_sections": "Missed badly. 30 of 44 got a value. The 16 that release under three times their relaxation energy were off by a median factor of 10, and by up to 10⁵. The other 14 were off by a median factor of about 6,000, and by up to 10¹⁰ or more, nearly all too low, as were all 7 at attractive centres.", "barriers": "Missed. The cross-sections' own had a value for only 11, which missed by 0.02 eV on average, or as much as their size. Of the 16 classical barriers on the curves, 8 were under 0.1 eV, and the rest were 0.12 to 2.3 eV. So a high barrier or a small cross-section here doesn't show that the real capture is slow."}, "known_error": "A random sample, of 69 levels of 25 defects, was repeated in HSE06 in a cell about twice as large, at one k-point. In gaps over 2 eV the levels moved by 0.3% of the gap on average, the relaxation energies by 1.5% of their mean and the barriers by 5% of theirs. In narrower gaps those were 1.3%, 7% and 27%, the last mostly in a few cases. Cross-sections typically moved under twofold, but at worst by over 10⁵ (in Ge). By the later, fuller set of those repeats, about one in nine distances between the minima, and one in seven Huang–Rhys factors, moved by 10% or more. Searching 26 crossings in all coordinates changed their barriers by about 20% of their mean, and lowered 5 by over 0.1 eV. In a small cell, VASP's HSE06 repeated 172 sums of the two relaxation energies to 0.3% of their mean in the wider gaps, and to 0.5% in the narrower. In one more it ended in another electronic state, and was 55% higher. A barrier that rests on an extended curve is rough. Searching 61 defects again, with three times the random moves, found a lower state at 7 of their 183 stable charges (4%).", "definitions": "Q is the mass-weighted distance along the straight line from the higher charge's minimum (x = 0) to the lower's (x = 1). A charge's relaxation energy is its energy at the other's structure above its own minimum. Its phonon energy is from the cell's curvature along Q about that minimum, and its Huang–Rhys factor counts the phonons in its relaxation. A barrier on the curves is the least classical energy at which the two states meet, with the carrier at its band's edge. Tunnelling or a crossing off the line can make a real activation energy far lower, and a repulsive centre's field adds to it. Marcus's is (released − λ)²/4λ, for the mean relaxation energy λ, where the two are within twofold. A capture is inverted if it releases more than the final charge's relaxation energy. Light's energies are vertical ones, between the level and that band's edge. They're given where they lie in the gap and both charges keep the carrier on the defect, and don't show that it glows. A width is at half height, for a Gaussian. It takes one vibration along the line for all those in the cell, and so is narrower than they would give wherever soft and stiff ones both take part. A cross-section is for direct capture by many phonons alone, into one final structure, and is the coefficient over √(3kT/m), with the density-of-states mass. It leaves out capture through excited or hydrogen-like states, other vibrations, Auger capture and light, so a real one can be far larger. The carrier is taken to be in its band, though many oxides trap holes by themselves. A host's atom between the sites, with an empty site beside it, has sometimes just swung aside by about 1 Å, with its bonds whole. A small v is a vacancy.", "notes_with_values_in_HSE06_unless_they_name_another_method": ["Some of these results are doubtful; see the notes after them."], "band_gap_eV": {"HSE06": 5.71, "DD-r²SCAN": 6.71, "HISS": 6.65, "r²SCAN": 4.44}, "level_above_valence_band_eV": {"HSE06": 0.79, "DD-r²SCAN": 1.35, "HISS": 1.32, "r²SCAN": 0.19}, "distance_between_the_minima_u½Å": {"HSE06": 2.15, "DD-r²SCAN": 2.24, "HISS": 2.29, "r²SCAN": 1.55}, "longest_move_of_an_atom_Å": {"HSE06": 0.22, "DD-r²SCAN": 0.23, "HISS": 0.23, "r²SCAN": 0.14}, "part_of_each_relaxation_energy_from_ions_beyond_the_cell_eV": 0.29, "states": [{"charge": 0, "net_spin_μB": 1, "structure_in_HSE06": "One Mg lies on a 6-fold site of Sc, with 6 O at 1.98 to 2.56 Å.", "relaxation_is_a_rough_one_from_an_extended_curve_in": "HSE06, DD-r²SCAN and r²SCAN", "relaxation_energy_eV": {"HSE06": 1.0, "DD-r²SCAN": 1.24, "HISS": 1.35, "r²SCAN": 0.69}, "phonon_energy_meV": {"HSE06": 40, "DD-r²SCAN": 42, "HISS": 44, "r²SCAN": 30}, "Huang_Rhys_factor": {"HSE06": 21.0, "DD-r²SCAN": 26.0, "HISS": 28.0, "r²SCAN": 17.0}}, {"charge": -1, "net_spin_μB": 0, "structure_in_HSE06": "One Mg lies on a 6-fold site of Sc, with 6 O at 2.08 to 2.19 Å.", "relaxation_energy_eV": {"HSE06": 1.36, "DD-r²SCAN": 1.47, "HISS": 1.54, "r²SCAN": 0.89}, "phonon_energy_meV": {"HSE06": 46, "DD-r²SCAN": 47, "HISS": 47, "r²SCAN": 47}, "Huang_Rhys_factor": {"HSE06": 27.0, "DD-r²SCAN": 29.0, "HISS": 30.0, "r²SCAN": 16.0}}], "electron_capture": {"reaction": "Mg_Sc(0) + e⁻ → Mg_Sc(-1)", "centre": "neutral", "energy_released_eV": {"HSE06": 4.92, "DD-r²SCAN": 5.36, "HISS": 5.33, "r²SCAN": 4.24}, "barrier_on_the_curves_eV": {"DD-r²SCAN": "over 2.5", "HISS": "over 2.5"}, "Marcus's_barrier_eV": {"HSE06": "over 2.5", "DD-r²SCAN": "over 2.5", "HISS": "over 2.5", "r²SCAN": "over 2.5"}, "emitted_light_eV": {"HSE06": 3.56, "DD-r²SCAN": 3.89, "HISS": 3.78, "r²SCAN": 3.36}, "its_width_at_0_K_eV": {"HSE06": 0.64, "DD-r²SCAN": 0.65, "HISS": 0.66, "r²SCAN": 0.6}, "doubts_on_the_cross_section": "In HSE06 the capture releases over three times its relaxation energy, where one vibration gives far too little, and other routes usually take over.", "direct_multiphonon_cross_section_at_300_K_cm²": {"HSE06": "under 1e-24", "DD-r²SCAN": "under 1e-24", "HISS": "under 1e-24", "r²SCAN": "under 1e-24"}, "in_HSE06": {"coupling_eV_per_u½Å": 0.0071, "coupling_taken_at": "Mg_Sc(0)", "Sommerfeld_factor_at_300_K": 1.0}}, "hole_capture": {"reaction": "Mg_Sc(-1) + h⁺ → Mg_Sc(0)", "centre": "attractive", "energy_released_eV": {"HSE06": 0.79, "DD-r²SCAN": 1.35, "HISS": 1.32, "r²SCAN": 0.19}, "barrier_rests_on_an_extended_curve_in": "HSE06, DD-r²SCAN, HISS and r²SCAN", "barrier_on_the_curves_eV": {"HSE06": 0.01, "DD-r²SCAN": 0.0, "HISS": 0.0, "r²SCAN": 0.09}, "Marcus's_barrier_eV": {"HSE06": 0.03, "DD-r²SCAN": 0.0, "HISS": 0.0, "r²SCAN": 0.11}, "absorbed_light_that_frees_the_carrier_eV": {"HSE06": 2.15, "DD-r²SCAN": 2.82, "HISS": 2.87, "r²SCAN": 1.08}, "doubts_on_the_cross_section": "A value over 6.2e-15 cm² passes what s-wave scattering allows at 300 K, so it only shows that the capture is very fast.", "direct_multiphonon_cross_section_at_300_K_cm²": {"HSE06": 1.7e-13, "DD-r²SCAN": 2.5e-13, "HISS": 2.3e-13, "r²SCAN": 5e-15}, "its_range_among_the_hybrids_in_decades": 0.2, "in_HSE06": {"coupling_eV_per_u½Å": 0.026, "coupling_taken_at": "Mg_Sc(0)", "Sommerfeld_factor_at_300_K": 13.0, "coefficient_at_300_K_cm³_per_s": 7.6e-07, "cross_section_cm²": {"150 K": 3.6e-13, "450 K": 1.1e-13}, "its_activation_energy_near_300_K_eV": -0.03}}, "agreement_between_methods": {"the_level_lies": {"in the gap's lower half": "HSE06, DD-r²SCAN, HISS and r²SCAN"}, "the_lower_barrier_on_the_curves_is": {"the hole's": "HSE06, DD-r²SCAN, HISS and r²SCAN"}, "the_electron's_capture_is": {"inverted": "HSE06, DD-r²SCAN, HISS and r²SCAN"}, "the_hole's_capture_is": {"not inverted": "HSE06, HISS and r²SCAN", "inverted": "DD-r²SCAN"}, "range_of_λ_among_the_hybrids_as_percent_of_its_mean": 20}, "atoms_in_HSE06": {"orbital_that_takes_the_carrier": "By Löwdin's projections at x = 0.5 and one k-point, which can make like atoms differ, it has 57% on O6 (mostly p), 9% on O7 (mostly p), 7% on O4 (mostly p) and 6% on O2 (mostly p), and 4% on the half of the atoms that is furthest from the defect.", "bonds_and_near_distances_that_change_most_Å_from_0_to_-1": ["O6–Mg1 2.557 → 2.193", "O6–Sc1 2.232 → 2.081", "O6–Sc2 2.186 → 2.085", "Sc1–O8 2.054 → 2.155", "O1–Mg1 1.977 → 2.076", "Sc3–O9 2.094 → 2.190"], "columns": "atom | place at x = 0, in Å from the defect's middle | move to x = 1, in Å | moments at x = 0 and 1, in μB | Bader charges likewise", "nearest_atoms": ["Mg1 | 0.00 0.00 0.00 | 0.08 -0.08 -0.10 | 0.01 0.00 | 1.75 1.76", "O1 | -1.02 1.45 0.87 | 0.02 -0.03 -0.03 | 0.00 0.00 | -1.48 -1.47", "O2 | 1.17 1.32 -1.07 | -0.01 0.10 0.01 | 0.05 0.00 | -1.45 -1.47", "O3 | 1.60 -0.83 1.13 | 0.03 -0.01 0.08 | 0.03 0.00 | -1.46 -1.46", "O4 | -1.37 -0.83 -1.41 | -0.10 -0.02 -0.02 | 0.04 0.00 | -1.45 -1.46", "O5 | -1.11 -1.26 1.31 | 0.01 -0.02 -0.02 | 0.00 0.00 | -1.46 -1.46", "O6 | 1.33 -1.38 -1.69 | -0.08 0.10 0.18 | 0.72 0.00 | -0.94 -1.46", "Sc1 | 2.58 -2.22 -0.04 | -0.08 0.03 -0.06 | 0.00 0.00 | 2.15 2.15", "Sc2 | 2.60 0.31 -2.24 | -0.09 -0.07 0.05 | 0.00 0.00 | 2.14 2.14", "Sc3 | -0.37 -2.23 -2.60 | 0.10 0.05 0.06 | -0.01 0.00 | 2.13 2.14", "O7 | 1.25 -3.12 -3.58 | 0.00 -0.04 -0.06 | 0.10 0.00 | -1.38 -1.43", "O8 | 3.83 -3.16 1.29 | 0.00 0.00 -0.01 | 0.00 0.00 | -1.42 -1.43", "O9 | -1.46 -3.61 -3.74 | 0.02 0.01 0.01 | 0.00 0.00 | -1.43 -1.43"]}, "curves_in_HSE06": {"columns": "x | Q in u½Å | the cell's energy in eV above its own minimum, of Mg_Sc(0) | of Mg_Sc(-1). Brackets mark a point that the curve leaves out, as one charge's electrons are changing their state there or before it, and a dash one that wasn't obtained.", "points": ["-1.62 | -3.48 | 2.606 | 6.922", "-1.20 | -2.58 | 1.406 | 4.936", "-0.80 | -1.72 | 0.609 | 3.340", "-0.41 | -0.88 | 0.154 | 2.079", "0.00 | 0.00 | 0.000 | 1.073", "0.25 | 0.54 | 0.054 | 0.614", "0.50 | 1.07 | 0.204 | 0.278", "0.75 | 1.61 | 0.419 | 0.071", "1.00 | 2.15 | (0.597) | 0.000", "1.35 | 2.90 | (0.759) | 0.153", "1.69 | 3.63 | (1.218) | 0.622", "2.02 | 4.33 | – | 1.432", "2.33 | 5.01 | – | 2.647"]}, "host_crystal": {"primitive_cell_Å": ["4.9169 4.9169 4.9169", "4.9169 -4.9169 -4.9169", "-4.9169 4.9169 -4.9169"], "supercell_matrix": [[1, 2, 1], [-2, -1, -1], [-1, 0, 1]], "nearest_image_Å": 13.9, "means_over_directions_in_r²SCAN": {"optical_permittivity": 4.26, "static_permittivity": 15.6, "mean_longitudinal_optical_phonon_meV": 87}, "masses_of_one_band_and_valley_in_HSE06": {"electron": {"density_of_states": 1.1, "harmonic_mean": 1.1}, "hole": {"density_of_states": 6.8, "harmonic_mean": 1.6}}}, "notes_on_the_results": {"notes_with_values_in_HSE06_unless_they_name_another_method": ["The search for starts, in HSE06 or r²SCAN, met a state well under its own lowest Mg_Sc(0), at this charge or another, in which the host had rearranged further or another defect had formed. That state wasn't taken as a start.", "This Mg_Sc(-1) lies 0.08 eV above the lowest that was found at that charge, which lies on site 1 of Sc's 2 kinds (6 O at a mean 2.12 Å in the crystal). The level between the two charges' lowest states, which needs a change of site, is at 0.71 eV from the valence band's edge.", "In HISS the curves leave out one or more points at or between the minima, from where the energy or slope breaks from their trend, so barriers beyond that are less sure."]}, "run_times": ["HSE06 relaxation and search for lower electronic states in our DFT code, 4 runs (160 atoms): 25 to 64 s each on one H100.", "HSE06 in our DFT code: both charges' relaxations, the points of both curves, and the searches for lower electronic states (160 atoms): 234 s on one H100.", "HSE06 relaxation of the perfect supercell, and band edges in the primitive cell, in our DFT code (160 atoms): 14 s on one H100.", "HSE06 electron–phonon couplings with the band edges in our DFT code (160 atoms): 157 s on one H100.", "DD-r²SCAN in our DFT code: both charges' relaxations, the points of both curves, and the searches for lower electronic states (160 atoms): 277 s on one H100.", "DD-r²SCAN relaxation of the perfect supercell, and band edges in the primitive cell, in our DFT code (160 atoms): 17 s on one H100.", "HISS in our DFT code: both charges' relaxations, the points of both curves, and the searches for lower electronic states (160 atoms): 376 s on one H100.", "HISS relaxation of the perfect supercell, and band edges in the primitive cell, in our DFT code (160 atoms): 27 s on one H100.", "r²SCAN in our DFT code: both charges' relaxations, the points of both curves, and the searches for lower electronic states (160 atoms): 1,020 s on 32 vCPUs (Intel Xeon 6975P-C).", "r²SCAN relaxation of the perfect supercell, and band edges in the primitive cell, in our DFT code (160 atoms): 42 s on 32 vCPUs (AMD EPYC)."]}